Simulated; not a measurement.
{"series": "Core levels after adsorption of HfBr4 on hydroxylated crystalline oxides", "what_changes": "the oxide", "about": "These values are gathered from the members' own records, and the series may have further members that aren't given here. A pair of members is compared in the methods that have both. The methods disagree on it if two put it in opposite orders, each by more than any stated margin, and it's otherwise too close to tell if one is within that margin. Signs are counted likewise. A percentage is null where the mean size is within the margin. Agreement between methods doesn't show that they're right.", "quantities": [{"quantity": "Hf 4f7/2 binding energy from the clean face's vacuum level, in eV", "methods_and_checks": ["Plane-wave PAW DFT in VASP 6.6.1, as the difference of total energies with and without a core hole, corrected on a surface for the hole's periodic images. Each functional takes the same structure, which r²SCAN+rVV10 in our DFT code relaxed, mostly from a learned potential's proposal. Each element's binding energies are tied to one measured line, so the functionals' agreement on their size shows little, and it's their changes between members that test them. The runs have a frozen core, and on our test molecules r²SCAN's 2p shifts of Al, Si, P and S were on average 6 to 7% larger than all-electron PySCF's, by up to 0.6 eV, and some metals' were off by as large a share or more. A small shift whose initial- and final-state parts nearly cancel can be off by a larger one. A member with unlike atoms of an element gives the sort that its note names. Unless the quantity names an element, that atom can be of another element from one member to the next, as the one that binds comes first. Outside metals each face has its own zero, its vacuum level, so a change of binding energy between faces includes that of their potentials, and spectra wouldn't show it as it stands. Members can differ in their site and coverage, and their own records have the known errors."], "members": [{"member": "hydroxylated α-Al₂O₃(0001), with 15.3 bridging OH per nm²", "note": "4f7/2 of Hf in HfBr4, bonded to 4 Br, and to 3 O of the surface; its sort is unchecked against measurements", "r²SCAN": 21.32, "HSE06": 21.31, "PBEsol": 20.91}, {"member": "α-cristobalite SiO₂(101) with 4.9 single silanols per nm²", "note": "4f7/2 of Hf in HfBr4, bonded to 4 Br, and to 2 O of the surface; its sort is unchecked against measurements", "r²SCAN": 23.12, "HSE06": 23.14, "PBEsol": 22.68}, {"member": "hydroxylated anatase TiO₂(001), with 4.7 terminal OH per nm²", "note": "4f7/2 of Hf in HfBr4, bonded to 4 Br, and to 4 O of the surface; its own record has a doubt; its sort is unchecked against measurements", "r²SCAN": 22.39, "HSE06": 22.42, "PBEsol": 21.93}, {"member": "hydroxylated monoclinic ZrO₂(-111), with 4.5 bridging OH per nm²", "note": "4f7/2 of Hf in HfBr4, bonded to 4 Br, and to 2 O of the surface; its sort is unchecked against measurements", "r²SCAN": 21.58, "HSE06": 21.6, "PBEsol": 21.18}, {"member": "hydroxylated monoclinic HfO₂(-111), with 2.3 terminal OH and 2.3 bridging OH per nm²", "note": "4f7/2 of Hf in HfBr4, bonded to 4 Br, and to 2 O of the surface; its sort is unchecked against measurements", "r²SCAN": 22.1, "HSE06": 22.13, "PBEsol": 21.7}], "agreement": {"margin": 0.1, "all methods": {"on_each_member's_sign": {"agree": 5, "disagree": 0}, "on_each_pair's_order": {"agree": 10, "disagree": 0}}, "HSE06 against r²SCAN": {"on_each_member's_sign": {"agree": 5, "disagree": 0}, "on_each_pair's_order": {"agree": 10, "disagree": 0}, "mean_difference": 0.018, "mean_absolute_difference_as_percent_of_the_mean_size": 0.1, "mean_absolute_difference_in_changes_between_members_as_percent_of_their_mean_size": 2.0}, "PBEsol against r²SCAN": {"on_each_member's_sign": {"agree": 5, "disagree": 0}, "on_each_pair's_order": {"agree": 10, "disagree": 0}, "mean_difference": -0.422, "mean_absolute_difference_as_percent_of_the_mean_size": 1.9, "mean_absolute_difference_in_changes_between_members_as_percent_of_their_mean_size": 3.6}}}, {"quantity": "shift from free HfBr4's Hf bonded to 4 Br, in eV", "methods_and_checks": ["Plane-wave PAW DFT in VASP 6.6.1, as the difference of total energies with and without a core hole, corrected on a surface for the hole's periodic images. Each functional takes the same structure, which r²SCAN+rVV10 in our DFT code relaxed, mostly from a learned potential's proposal. Each element's binding energies are tied to one measured line, so the functionals' agreement on their size shows little, and it's their changes between members that test them. The runs have a frozen core, and on our test molecules r²SCAN's 2p shifts of Al, Si, P and S were on average 6 to 7% larger than all-electron PySCF's, by up to 0.6 eV, and some metals' were off by as large a share or more. A small shift whose initial- and final-state parts nearly cancel can be off by a larger one. A member with unlike atoms of an element gives the sort that its note names. Unless the quantity names an element, that atom can be of another element from one member to the next, as the one that binds comes first. Outside metals each face has its own zero, its vacuum level, so a change of binding energy between faces includes that of their potentials, and spectra wouldn't show it as it stands. Members can differ in their site and coverage, and their own records have the known errors."], "members": [{"member": "hydroxylated α-Al₂O₃(0001), with 15.3 bridging OH per nm²", "note": "4f7/2 of Hf in HfBr4, bonded to 4 Br, and to 3 O of the surface; counted from free HfBr4's Hf bonded to 4 Br; its sort is unchecked against measurements", "r²SCAN": -2.56, "HSE06": -2.56, "PBEsol": -2.58}, {"member": "α-cristobalite SiO₂(101) with 4.9 single silanols per nm²", "note": "4f7/2 of Hf in HfBr4, bonded to 4 Br, and to 2 O of the surface; counted from free HfBr4's Hf bonded to 4 Br; its sort is unchecked against measurements", "r²SCAN": -0.76, "HSE06": -0.73, "PBEsol": -0.82}, {"member": "hydroxylated anatase TiO₂(001), with 4.7 terminal OH per nm²", "note": "4f7/2 of Hf in HfBr4, bonded to 4 Br, and to 4 O of the surface; counted from free HfBr4's Hf bonded to 4 Br; its own record has a doubt; its sort is unchecked against measurements", "r²SCAN": -1.49, "HSE06": -1.45, "PBEsol": -1.57}, {"member": "hydroxylated monoclinic ZrO₂(-111), with 4.5 bridging OH per nm²", "note": "4f7/2 of Hf in HfBr4, bonded to 4 Br, and to 2 O of the surface; counted from free HfBr4's Hf bonded to 4 Br; its sort is unchecked against measurements", "r²SCAN": -2.3, "HSE06": -2.28, "PBEsol": -2.31}, {"member": "hydroxylated monoclinic HfO₂(-111), with 2.3 terminal OH and 2.3 bridging OH per nm²", "note": "4f7/2 of Hf in HfBr4, bonded to 4 Br, and to 2 O of the surface; counted from free HfBr4's Hf bonded to 4 Br; its sort is unchecked against measurements", "r²SCAN": -1.78, "HSE06": -1.75, "PBEsol": -1.8}], "agreement": {"margin": 0.1, "all methods": {"on_each_member's_sign": {"agree": 5, "disagree": 0}, "on_each_pair's_order": {"agree": 10, "disagree": 0}}, "HSE06 against r²SCAN": {"on_each_member's_sign": {"agree": 5, "disagree": 0}, "on_each_pair's_order": {"agree": 10, "disagree": 0}, "mean_difference": 0.024, "mean_absolute_difference_as_percent_of_the_mean_size": 1.3, "mean_absolute_difference_in_changes_between_members_as_percent_of_their_mean_size": 2.0}, "PBEsol against r²SCAN": {"on_each_member's_sign": {"agree": 5, "disagree": 0}, "on_each_pair's_order": {"agree": 10, "disagree": 0}, "mean_difference": -0.038, "mean_absolute_difference_as_percent_of_the_mean_size": 2.1, "mean_absolute_difference_in_changes_between_members_as_percent_of_their_mean_size": 4.1}}}, {"quantity": "Br 3d5/2 binding energy from the clean face's vacuum level, in eV", "methods_and_checks": ["Plane-wave PAW DFT in VASP 6.6.1, as the difference of total energies with and without a core hole, corrected on a surface for the hole's periodic images. Each functional takes the same structure, which r²SCAN+rVV10 in our DFT code relaxed, mostly from a learned potential's proposal. Each element's binding energies are tied to one measured line, so the functionals' agreement on their size shows little, and it's their changes between members that test them. The runs have a frozen core, and on our test molecules r²SCAN's 2p shifts of Al, Si, P and S were on average 6 to 7% larger than all-electron PySCF's, by up to 0.6 eV, and some metals' were off by as large a share or more. A small shift whose initial- and final-state parts nearly cancel can be off by a larger one. A member with unlike atoms of an element gives the sort that its note names. Unless the quantity names an element, that atom can be of another element from one member to the next, as the one that binds comes first. Outside metals each face has its own zero, its vacuum level, so a change of binding energy between faces includes that of their potentials, and spectra wouldn't show it as it stands. Members can differ in their site and coverage, and their own records have the known errors."], "members": [{"member": "hydroxylated α-Al₂O₃(0001), with 15.3 bridging OH per nm²", "note": "3d5/2 of Br in HfBr4, bonded to Hf; its sort is unchecked against measurements", "r²SCAN": 72.39, "HSE06": 72.37, "PBEsol": 72.49}, {"member": "α-cristobalite SiO₂(101) with 4.9 single silanols per nm²", "note": "3d5/2 of Br in HfBr4, bonded to Hf; its sort is unchecked against measurements", "r²SCAN": 74.51, "HSE06": 74.53, "PBEsol": 74.54}, {"member": "hydroxylated anatase TiO₂(001), with 4.7 terminal OH per nm²", "note": "3d5/2 of Br in HfBr4, bonded to Hf, and to Ti of the surface; its own record has a doubt; its sort is unchecked against measurements", "r²SCAN": 74.11, "HSE06": 74.21, "PBEsol": 74.14}, {"member": "hydroxylated monoclinic ZrO₂(-111), with 4.5 bridging OH per nm²", "note": "3d5/2 of Br in HfBr4, bonded to Hf, and to Zr of the surface; its sort is unchecked against measurements", "r²SCAN": 73.72, "HSE06": 73.75, "PBEsol": 73.76}, {"member": "hydroxylated monoclinic HfO₂(-111), with 2.3 terminal OH and 2.3 bridging OH per nm²", "note": "3d5/2 of Br in HfBr4, bonded to Hf, and to Hf of the surface; its sort is unchecked against measurements", "r²SCAN": 73.92, "HSE06": 73.95, "PBEsol": 73.97}], "agreement": {"margin": 0.1, "all methods": {"on_each_member's_sign": {"agree": 5, "disagree": 0}, "on_each_pair's_order": {"agree": 10, "disagree": 0}}, "HSE06 against r²SCAN": {"on_each_member's_sign": {"agree": 5, "disagree": 0}, "on_each_pair's_order": {"agree": 10, "disagree": 0}, "mean_difference": 0.032, "mean_absolute_difference_as_percent_of_the_mean_size": 0.1, "mean_absolute_difference_in_changes_between_members_as_percent_of_their_mean_size": 5.4}, "PBEsol against r²SCAN": {"on_each_member's_sign": {"agree": 5, "disagree": 0}, "on_each_pair's_order": {"agree": 10, "disagree": 0}, "mean_difference": 0.05, "mean_absolute_difference_as_percent_of_the_mean_size": 0.1, "mean_absolute_difference_in_changes_between_members_as_percent_of_their_mean_size": 3.5}}}, {"quantity": "shift from free HfBr4's Br bonded to Hf, in eV", "methods_and_checks": ["Plane-wave PAW DFT in VASP 6.6.1, as the difference of total energies with and without a core hole, corrected on a surface for the hole's periodic images. Each functional takes the same structure, which r²SCAN+rVV10 in our DFT code relaxed, mostly from a learned potential's proposal. Each element's binding energies are tied to one measured line, so the functionals' agreement on their size shows little, and it's their changes between members that test them. The runs have a frozen core, and on our test molecules r²SCAN's 2p shifts of Al, Si, P and S were on average 6 to 7% larger than all-electron PySCF's, by up to 0.6 eV, and some metals' were off by as large a share or more. A small shift whose initial- and final-state parts nearly cancel can be off by a larger one. A member with unlike atoms of an element gives the sort that its note names. Unless the quantity names an element, that atom can be of another element from one member to the next, as the one that binds comes first. Outside metals each face has its own zero, its vacuum level, so a change of binding energy between faces includes that of their potentials, and spectra wouldn't show it as it stands. Members can differ in their site and coverage, and their own records have the known errors."], "members": [{"member": "hydroxylated α-Al₂O₃(0001), with 15.3 bridging OH per nm²", "note": "3d5/2 of Br in HfBr4, bonded to Hf; counted from free HfBr4's Br bonded to Hf; its sort is unchecked against measurements", "r²SCAN": -3.79, "HSE06": -3.83, "PBEsol": -3.69}, {"member": "α-cristobalite SiO₂(101) with 4.9 single silanols per nm²", "note": "3d5/2 of Br in HfBr4, bonded to Hf; counted from free HfBr4's Br bonded to Hf; its sort is unchecked against measurements", "r²SCAN": -1.67, "HSE06": -1.68, "PBEsol": -1.65}, {"member": "hydroxylated anatase TiO₂(001), with 4.7 terminal OH per nm²", "note": "3d5/2 of Br in HfBr4, bonded to Hf, and to Ti of the surface; counted from free HfBr4's Br bonded to Hf; its own record has a doubt; its sort is unchecked against measurements", "r²SCAN": -2.06, "HSE06": -1.99, "PBEsol": -2.05}, {"member": "hydroxylated monoclinic ZrO₂(-111), with 4.5 bridging OH per nm²", "note": "3d5/2 of Br in HfBr4, bonded to Hf, and to Zr of the surface; counted from free HfBr4's Br bonded to Hf; its sort is unchecked against measurements", "r²SCAN": -2.46, "HSE06": -2.45, "PBEsol": -2.42}, {"member": "hydroxylated monoclinic HfO₂(-111), with 2.3 terminal OH and 2.3 bridging OH per nm²", "note": "3d5/2 of Br in HfBr4, bonded to Hf, and to Hf of the surface; counted from free HfBr4's Br bonded to Hf; its sort is unchecked against measurements", "r²SCAN": -2.26, "HSE06": -2.25, "PBEsol": -2.21}], "agreement": {"margin": 0.1, "all methods": {"on_each_member's_sign": {"agree": 5, "disagree": 0}, "on_each_pair's_order": {"agree": 10, "disagree": 0}}, "HSE06 against r²SCAN": {"on_each_member's_sign": {"agree": 5, "disagree": 0}, "on_each_pair's_order": {"agree": 10, "disagree": 0}, "mean_difference": 0.008, "mean_absolute_difference_as_percent_of_the_mean_size": 1.1, "mean_absolute_difference_in_changes_between_members_as_percent_of_their_mean_size": 5.2}, "PBEsol against r²SCAN": {"on_each_member's_sign": {"agree": 5, "disagree": 0}, "on_each_pair's_order": {"agree": 10, "disagree": 0}, "mean_difference": 0.044, "mean_absolute_difference_as_percent_of_the_mean_size": 1.8, "mean_absolute_difference_in_changes_between_members_as_percent_of_their_mean_size": 4.5}}}, {"quantity": "shift from the substrate's own line, of a surface atom that the species has changed, in eV", "methods_and_checks": ["Plane-wave PAW DFT in VASP 6.6.1, as the difference of total energies with and without a core hole, corrected on a surface for the hole's periodic images. Each functional takes the same structure, which r²SCAN+rVV10 in our DFT code relaxed, mostly from a learned potential's proposal. Each element's binding energies are tied to one measured line, so the functionals' agreement on their size shows little, and it's their changes between members that test them. The runs have a frozen core, and on our test molecules r²SCAN's 2p shifts of Al, Si, P and S were on average 6 to 7% larger than all-electron PySCF's, by up to 0.6 eV, and some metals' were off by as large a share or more. A small shift whose initial- and final-state parts nearly cancel can be off by a larger one. A member with unlike atoms of an element gives the sort that its note names. Unless the quantity names an element, that atom can be of another element from one member to the next, as the one that binds comes first. Outside metals each face has its own zero, its vacuum level, so a change of binding energy between faces includes that of their potentials, and spectra wouldn't show it as it stands. Members can differ in their site and coverage, and their own records have the known errors."], "members": [{"member": "hydroxylated α-Al₂O₃(0001), with 15.3 bridging OH per nm²", "note": "1s of surface O bonded to H and 2 Al, and to Hf of the species; its sort is unchecked against measurements", "r²SCAN": 1.91, "HSE06": 1.94, "PBEsol": 1.77}, {"member": "α-cristobalite SiO₂(101) with 4.9 single silanols per nm²", "note": "1s of surface O bonded to H and Si, and to Hf of the species; the mean of 1 at 1.04 and 1 at 1.38 in r²SCAN; its sort is unchecked against measurements", "r²SCAN": 1.21, "HSE06": 1.23, "PBEsol": 1.1}, {"member": "hydroxylated anatase TiO₂(001), with 4.7 terminal OH per nm²", "note": "1s of surface O bonded to 2 Ti, and to Hf of the species; its own record has a doubt; its sort is unchecked against measurements", "r²SCAN": -0.2, "HSE06": -0.21, "PBEsol": -0.16}, {"member": "hydroxylated monoclinic ZrO₂(-111), with 4.5 bridging OH per nm²", "note": "3d5/2 of surface Zr bonded to 6 O, and to Br of the species; its sort is unchecked against measurements", "r²SCAN": 0.11, "HSE06": 0.12, "PBEsol": 0.1}, {"member": "hydroxylated monoclinic HfO₂(-111), with 2.3 terminal OH and 2.3 bridging OH per nm²", "note": "4f7/2 of surface Hf bonded to 6 O, and to Br of the species; its sort is unchecked against measurements", "r²SCAN": 0.13, "HSE06": 0.14, "PBEsol": 0.12}], "agreement": {"margin": 0.1, "all methods": {"on_each_member's_sign": {"agree": 4, "disagree": 0, "too_close_to_tell": 1}, "on_each_pair's_order": {"agree": 9, "disagree": 0, "too_close_to_tell": 1}}, "HSE06 against r²SCAN": {"on_each_member's_sign": {"agree": 5, "disagree": 0}, "on_each_pair's_order": {"agree": 9, "disagree": 0, "too_close_to_tell": 1}, "mean_difference": 0.012, "mean_absolute_difference_as_percent_of_the_mean_size": 2.2, "mean_absolute_difference_in_changes_between_members_as_percent_of_their_mean_size": 1.7}, "PBEsol against r²SCAN": {"on_each_member's_sign": {"agree": 4, "disagree": 0, "too_close_to_tell": 1}, "on_each_pair's_order": {"agree": 9, "disagree": 0, "too_close_to_tell": 1}, "mean_difference": -0.046, "mean_absolute_difference_as_percent_of_the_mean_size": 8.7, "mean_absolute_difference_in_changes_between_members_as_percent_of_their_mean_size": 8.6}}}]}